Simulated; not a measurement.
{"formula": "Cu6Au5Zn", "space_group": "Immm", "property": "orbital make-up of the electronic states", "method": {"name": "r²SCAN, with Löwdin's projections of the states", "program": "our DFT code", "known_error": "In our tests on 61 crystals, our DFT code and VASP agreed within 0.05 eV on a centre and 1 point on a share nine times in ten, but another choice of orbitals often changes a share by 10 to 60% of itself, and typically moves a centre by 0.1 eV, or by 0.3 for an early metal's d and 0.7 for a metal's p."}, "notes": ["Our DFT code projects the states on free atoms' orbitals, made orthogonal by Löwdin's method, and our own script averages over energy, so counts and shares are approximate.", "A shell's centre is the mean energy of the middle 80% of its filled states, over all its element's atoms, and its marks are the means around their 10% and 90% points. Its count includes its share of the bonds, so a formally empty shell has one too.", "In our tests against measurement (in arXiv:1505.05245 and arXiv:2007.11150), r²SCAN put the d states of Zn and Cd 1.6 to 3.2 eV too high.", "Energies are from the Fermi level, and states are counted down to −12 eV, or −17 for Zn 3d. A shell may have gaps between its marks, so its centre is a mean and needn't be a level. Weight in a distant band can pull a mark far out, and the centre too.", "Densities of states are of both spins, and are converged to about 5%, except beside narrow peaks and in dips. Those at the Fermi level are averaged over about 0.1 eV, so beside a steep edge they take in its tail.", "These states are calculated without spin–orbit coupling, which would split Au 5d."], "caution": "Some of these results are doubtful; see the notes after them.", "structure": {"cell": {"a": 3.96, "b": 7.229, "c": 11.945}, "sites": [["Cu", "4g", 0, 0.2485, 0], ["Cu", "8l", 0, 0.2495, 0.335], ["Au", "2b", 0, 0.5, 0.5], ["Au", "4i", 0, 0, 0.1698], ["Au", "4j", 0.5, 0, 0.342], ["Zn", "2c", 0.5, 0.5, 0]], "relaxed_in": "r²SCAN", "starting_structure": "a calculated one from the Alexandria database"}, "values": {"filled_shells": {"Cu 3d": {"electrons_per_atom": 9.8, "centre_eV": -2.66, "lower_mark_eV": -4.5, "upper_mark_eV": -1.9}, "Au 5d": {"electrons_per_atom": 9.8, "centre_eV": -4.97, "lower_mark_eV": -6.6, "upper_mark_eV": -2.4}, "Zn 3d": {"electrons_per_atom": 10.0, "centre_eV": -7.73, "lower_mark_eV": -7.9, "upper_mark_eV": -6.8}}, "states_at_the_fermi_level_per_eV_per_atom": 0.27, "mean_states_per_eV_per_atom_in_ranges_from_the_fermi_level": {"−1.5 to 0 eV": 0.31, "−0.3 to 0 eV": 0.28, "0 to 0.3 eV": 0.27, "0 to 1.5 eV": 0.26}, "shares_at_the_fermi_level_percent": {"Cu 3d": 17, "Au 5d": 13, "the rest": 70}, "states_at_the_fermi_level_per_eV_per_atom_of_its_element": {"Cu 3d": 0.093, "Au 5d": 0.082, "Zn 3d": 0.007}}, "ground_state": {"method": "r²SCAN", "program": "our DFT code", "energy_above_hull_meV_per_atom": 15, "magnetic_order": "none"}, "notes_on_the_results": {"notes": ["Within 1.5 eV of the Fermi level the density of states, per eV and atom and averaged over about 0.1 eV, is highest (0.45) at the lower end of that range. Within 1.5 eV of the Fermi level it is lowest (0.23) at the upper end of that range.", "The rest of the states lies in shells that aren't named, such as most elements' outer s, or in no orbital, as between the atoms. At the Fermi level it is so large that the named shells are a poor description. Most metals' empty p shells aren't projected on, so their neighbours' counts and shares take in part of that weight."]}, "run_times": {"this_property": ["Our DFT code, r²SCAN single point with density of states (12 atoms, 10×10×10 k-mesh, 18×18×18 k-mesh for the density of states): 79 s on 16 vCPUs (AMD EPYC)."]}}